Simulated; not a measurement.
{"formula": "Bi6SnSe10", "space_group": "R-3m", "property": "orbital make-up of the electronic states", "method": {"name": "r²SCAN+rVV10, with Löwdin's projections of the states", "program": "our DFT code", "known_error": "In our tests on 61 crystals, our DFT code and VASP agreed within 0.05 eV on a centre and 1 point on a share nine times in ten, but another choice of orbitals often changes a share by 10 to 60% of itself, and typically moves a centre by 0.1 eV, or by 0.3 for an early metal's d and 0.7 for a metal's p."}, "notes": ["Our DFT code projects the states on free atoms' orbitals, made orthogonal by Löwdin's method, and our own script averages over energy, so counts and shares are approximate.", "A shell's centre is the mean energy of the middle 80% of its filled states, over all its element's atoms, and its marks are the means around their 10% and 90% points. Its count includes its share of the bonds, so a formally empty shell has one too.", "Energies are from the valence-band top, and states are counted down to −17 eV. A shell may have gaps between its marks, so its centre is a mean and needn't be a level. Weight in a distant band can pull a mark far out, and the centre too.", "The shares of the highest filled and the lowest empty state are means over any states that are degenerate with them. Those within 0.3 eV can differ, since a flatter band nearby can outweigh that state.", "The rest of the states lies in shells that aren't named, such as most elements' outer s, or in no orbital, as between the atoms.", "These states are calculated without spin–orbit coupling, which would split Bi 6p, Se 4p and Sn 5p, and could mix or swap the make-up of the band edges.", "The remaining notes are on the crystal's structure and ground state.", "Without spin–orbit coupling, the gap in r²SCAN+rVV10 of a compound of Pb, Bi or Po can be far wider than the real one, as it is in PbTe and Bi₂Te₃.", "With spin–orbit coupling a gap in r²SCAN+rVV10 is usually too narrow, so it needn't be nearer the real one than the gap without."], "values": {"filled_shells": {"Bi 6s": {"electrons_per_atom": 2.0, "centre_eV": -10.55, "lower_mark_eV": -13.8, "upper_mark_eV": -4.1}, "Bi 6p": {"electrons_per_atom": 2.3, "centre_eV": null, "lower_mark_eV": null, "upper_mark_eV": -2.0}, "Sn 5s": {"electrons_per_atom": 1.9, "centre_eV": -5.58, "lower_mark_eV": -8.6, "upper_mark_eV": -0.3}, "Sn 5p": {"electrons_per_atom": 1.7, "centre_eV": null, "lower_mark_eV": null, "upper_mark_eV": -1.7}, "Se 4p": {"electrons_per_atom": 4.5, "centre_eV": -2.54, "lower_mark_eV": -5.3, "upper_mark_eV": -0.8}}, "shares_within_0.3_eV_of_the_valence_band_top_percent": {"Se 4p": 70, "Sn 5s": 16, "Bi 6s": 5, "Bi 6p": 5, "the rest": 3}, "shares_within_0.3_eV_of_the_conduction_band_bottom_percent": {"Bi 6p": 63, "Se 4p": 13, "Sn 5p": 3, "Bi 6s": 2, "the rest": 19}, "shares_of_the_highest_filled_state_percent": {"Se 4p": 76, "Bi 6s": 11, "Bi 6p": 4, "Sn 5s": 3, "the rest": 4}, "shares_of_the_lowest_empty_state_percent": {"Bi 6p": 68, "Se 4p": 4, "Sn 5p": 4, "Bi 6s": 1, "the rest": 22}}, "structure": {"cell": {"a": 4.154, "c": 98.286}, "sites": [["Bi", "6c", 0, 0, 0.2359], ["Bi", "6c", 0, 0, 0.2956], ["Bi", "6c", 0, 0, 0.4701], ["Sn", "3a", 0, 0, 0], ["Se", "6c", 0, 0, 0.0534], ["Se", "6c", 0, 0, 0.1171], ["Se", "6c", 0, 0, 0.1808], ["Se", "6c", 0, 0, 0.3512], ["Se", "6c", 0, 0, 0.415]], "relaxed_in": "r²SCAN+rVV10", "starting_structure": "a guess, made by putting other elements into another crystal's structure, and relaxing or resizing it with learned potentials"}, "ground_state": {"method": "r²SCAN+rVV10", "program": "our DFT code", "energy_above_hull_meV_per_atom": 4, "magnetic_order": "none"}, "notes_on_the_results": {"notes": ["Part of Bi 6p lies far down, among the s bands, which pull its lower mark down to −10.9 eV, and can pull its centre too, which comes out at −4.04 eV, so neither is given as a value.", "Part of Sn 5p lies far down, among the s bands, which pull its lower mark down to −13.0 eV, and can pull its centre too, which comes out at −4.28 eV, so neither is given as a value."]}, "run_times": {"this_property": ["Our DFT code, r²SCAN+rVV10 single point with density of states (17 atoms, 8×8×8 k-mesh, 16×16×16 k-mesh for the density of states): 4.0 min on 16 vCPUs (AMD EPYC)."]}}